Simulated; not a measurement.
{"formula": "Y5Al4", "space_group": "C2/m", "property": "surface energy and work function", "of": {"face": "(1 0 0)", "termination": "Y, with Al at 1.30 Å beneath it as cut"}, "method": {"name": "r²SCAN on a slab", "program": "dft", "known_error": "In our r²SCAN tests on four faces of Fe and Ni, work functions were 0.25 to 1.0 eV too low, and Fe's mean surface energy matched measurement; other magnets' are untested."}, "notes": ["The slab was started in the crystal's magnetic order, and no other was tried at the face.", "The surface stress is rough: in our test on one face of a metal, it went from 0.8 to 1.9 N/m with the mesh and the thickness.", "The cut parts a slightly buckled plane of atoms, and a face that ends in the whole plane can have very different values.", "The cut breaks 12.7 Y–Al (3.15 to 3.32 Å) and 12.7 Y–Y (3.51 to 3.92 Å) bonds per nm², for the two new faces together.", "The slab is bare and stoichiometric. A learned potential (PET-OMat) chose its cut and starting positions, from which r²SCAN relaxed it. A reconstruction may have been missed, and no other thickness was tried."], "caution": "The crystal's structure or ground state is in some doubt; see the notes after the results.", "structure": {"cell": {"a": 10.913, "b": 4.598, "c": 10.236, "beta": 113.28}, "sites": [["Y", "2a", 0, 0, 0], ["Y", "4i", 0.0981, 0, 0.3927], ["Y", "4i", 0.2455, 0, 0.823], ["Al", "4i", 0.3846, 0, 0.3881], ["Al", "4i", 0.4459, 0, 0.1639]], "relaxed_in": "r²SCAN", "starting_structure": "a calculated one from the Alexandria database", "slab": {"atoms": 27, "thickness_A": 15.0, "surface_cell": {"a": 4.6, "b": 10.24, "gamma": 90.0}}}, "values": {"surface_energy_J_per_m2": 1.05, "work_function_eV": 2.66, "tensile_surface_stress_averaged_over_directions_N_per_m": 0.8, "outer_atoms_move_out_from_slab_middle_A": {"Y": -0.14}}, "ground_state": {"method": "r²SCAN", "program": "dft", "energy_above_hull_meV_per_atom": 20, "magnetic_order": "ferromagnetic"}, "notes_on_the_results": {"notes": ["The remaining notes are on the crystal's structure and ground state.", "DFT often gives a metal weak moments that the real one lacks, so this one's may not be real."]}, "run_times": {"this_property": ["The learned potential PET-OMat, first guess at the structure, which DFT may not use (9 atoms): 10 s on 4 vCPUs (AMD EPYC).", "The learned potential PET-OMat, screening and relaxations of candidate slabs, 3 runs (at most 96 atoms): from 31 s (1 face) to 4.0 min (15 faces) on 16 vCPUs (AMD EPYC), summing to 5.3 min.", "r²SCAN relaxation in a fixed cell, 4 runs (spin-polarised, cell with vacuum): from 2.9 min (18 atoms, 64 k-points, 4 steps) to 5.3 min (45 atoms, 16 k-points, 5 steps) on 16 vCPUs (Intel Xeon), summing to 18 min.", "r²SCAN single point, 8 runs (spin-polarised): from 2.1 min (9 atoms, 936 k-points) to 7.7 min (36 atoms, 60 k-points, cell with vacuum) on 16 vCPUs (Intel Xeon), summing to 36 min.", "Together these used 16 vCPU-hours.", "These runs were for 4 cuts of its faces together."]}}